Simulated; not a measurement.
{"material": "ScRe₂ on AlGaN₂(10-10)", "family": "contacts to nitride semiconductors", "design": {"semiconductor": "AlGaN2", "face": "(10-10)", "contact": "ScRe2"}, "name": "ScRe₂ on AlGaN₂(10-10)", "semiconductor": "AlGaN2", "semiconductor_face": "(10-10)", "contact": "ScRe2", "contact_structure": "relaxed from COD 1522214", "contact_space_group": "P6_3/mmc", "spin": "none, so any magnetic order is left out", "terminating_element": null, "segregated_element": null, "method": "Periodic cells of alternating semiconductor and contact, each with two interfaces and its own orientation of the contact, which takes the strain. The learned potential PET-MAD chose each cell's endings and arrangement. Our DFT code then relaxed all but the semiconductor's middle in r²SCAN (PAW, 480 eV). A barrier joins r²SCAN's Fermi level to the bulk's HSE06 band edges through the electrostatic potential in that middle, with spin–orbit coupling in the valence edge. It is the named face's, and the interface energy is the mean of that face's and the opposite one's. The interface energy is against the bulk semiconductor and the strained contact, whose strain energy is the learned potential's, at the chemical potentials given, which are in the middle of any range that is left free, and against the pure element for any added atoms. That with no reservoir has each cell at the potentials that favour it least, of those that the two crystals allow with the difference between the two mixed elements held as given. A relaxation has settled once its forces are under 0.12 eV/Å and the next step promises under 0.03 eV, or once they are under 0.35 eV/Å and two steps have gained under 0.03 eV.", "check_against_measurements": {"summary": "This method failed its comparison with measurements on such contacts. Against published electron barriers of 13 contacts on GaN and AlN, it was 1.16 eV off (root mean square), though studies of n-type and p-type layers differ by more than that among themselves. Within one study, the difference between two contacts was 1.00 eV off, which is worse than the 0.42 eV of predicting none. AlGaN₂, BN, most compounds and interface energies are unchecked. That comparison came before the search was made to favour stoichiometric faces, and a rerun of most of its cases was still worse than predicting none. The calculated gaps of GaN and AlN are 3.15 and 5.61 eV, against a measured 3.43 (Liu et al., MRS Proceedings) and 6.02 (Physical Review B 82, 075208, 2010). So these values are this method's, and aren't known to be a real contact's.", "properties": {}}, "notes": ["this face is nonpolar, but the ordered crystal's two sides differ, so the barrier is one side's, and is rough, as the potential's slope in the semiconductor's middle is followed in a straight line to the face", "every interface is clean and at 0 K; the search lets the outer 3 to 4 Å of each crystal mix, which for a reactive metal can take up most or all of the contact, as that may be only 11 Å thick", "the search is short and can miss the lowest arrangement, and the barriers have no image lowering or band bending", "the k-mesh is shifted to leave out the zone's centre, so states at a band's very edge aren't sampled; a negative barrier means that the Fermi level lies in the band, and its size is rough", "VASP supplied the band edges' small steps from the k-mesh to the true extrema, and the spin–orbit shift", "the two mixed elements' chemical potentials differ as the energies of formation of AlN and GaN do, or as nearly as the contact allows", "in choosing the cells, any more or less N than a stoichiometric face has was priced at whichever end of the semiconductor's range of chemical potentials favours it least", "AlGaN₂ is an ordered crystal, which stands for the alloy with equal parts"], "caution": "Some of these results are doubtful; see the notes after them.", "electron_barrier_eV": 2.22, "hole_barrier_eV": 1.96, "hse06_band_gap_eV": 4.18, "interface_energy_J_per_m2": 0.95, "interface_energy_with_no_reservoir_J_per_m2": 1.3, "values_are": "means over the cells", "cells_without_a_result": 0, "barrier_standard_error_eV": 0.27, "barrier_standard_error_is": "from the 0.27 eV by which such a contact's cells usually scatter", "chemical_potentials_against_the_elements_eV": {"Al": -2.6, "Ga": -0.65, "N": -0.65, "Sc": -0.59, "Re": -0.3}, "cells": [{"contact_face": "(0001)", "contact_strains_percent": [3.5, -3.2], "area_angstrom2": 48.1, "formula": "Al27Ga30N57Re25Sc16", "electron_barrier_eV": 2.22, "hole_barrier_eV": 1.96, "interface_energy_J_per_m2": 0.95, "rough_electron_barrier_at_the_opposite_face_eV": 1.73, "k_mesh": [6, 4, 1], "largest_force_eV_per_angstrom": 0.111, "relaxation_settled": true, "thickest_mixed_layer_angstrom": 2.2, "contact_atoms": 41, "contact_atoms_over_3.6_angstrom_from_the_semiconductors": 23, "structure_from_the_learned_potential": {"lattice_angstrom": [[0.0, 5.098, 0.0], [-9.436, 0.0, 0.0], [1.681, 2.133, 41.176]], "species": ["Re", "Re", "Re", "Re", "Re", "Re", "Sc", "Ga", "Sc", "Re", "Sc", "Sc", "N", "N", "N", "Ga", "Ga", "N", "Al", "Al", "Al", "N", "N", "N", "N", "N", "Ga", "Ga", "Ga", "Al", "Al", "N", "Al", "N", "N", "N", "N", "N", "Ga", "Ga", "Ga", "Al", "N", "Al", "N", "Al", "N", "Ga", "N", "Ga", "N", "Ga", "N", "Al", "N", "Al", "N", "Al", "N", "Ga", "N", "Ga", "N", "Ga", "N", "Al", "N", "Al", "N", "Al", "N", "Ga", "N", "Ga", "N", "Ga", "N", "Al", "N", "Al", "N", "Al", "N", "Ga", "N", "Ga", "N", "Ga", "N", "Al", "N", "Al", "N", "Al", "N", "Ga", "N", "Ga", "N", "Ga", "N", "Al", "Al", "Al", "N", "N", "N", "N", "Ga", "N", "Ga", "N", "Ga", "N", "Al", "N", "Al", "Al", "N", "N", "N", "Ga", "Sc", "N", "Ga", "Sc", "Re", "Ga", "Sc", "Re", "Sc", "Re", "Re", "Re", "Re", "Re", "Re", "Sc", "Sc", "Re", "Re", "Sc", "Sc", "Re", "Re", "Re", "Re", "Re", "Re", "Sc", "Sc", "Re", "Re", "Sc", "Sc"], "cartesian_positions_angstrom": [[-8.719, 2.107, -16.941], [-6.406, 0.927, -16.898], [-8.719, 4.748, -16.879], [-1.79, 3.424, -16.806], [-3.997, 2.205, -16.643], [-4.02, 4.715, -16.646], [-6.322, 3.486, -15.386], [-0.16, 3.43, -14.923], [-1.606, 0.784, -14.878], [-4.743, 0.808, -14.408], [-7.844, 0.726, -14.308], [-3.254, 3.274, -13.68], [-6.188, 4.846, -13.357], [-3.212, 0.424, -13.323], [-0.103, 0.621, -13.108], [-6.372, 2.714, -12.977], [-9.33, 2.495, -12.878], [-3.147, 3.23, -11.511], [-3.132, 5.134, -11.412], [-6.274, 5.012, -11.36], [-0.028, 5.115, -11.339], [-9.424, 3.239, -11.196], [-6.292, 3.155, -11.165], [-4.711, 0.568, -10.507], [-7.845, 0.554, -10.47], [-1.605, 0.599, -10.453], [-4.642, 2.524, -10.456], [-1.644, 2.561, -10.453], [-7.861, 2.493, -10.311], [-4.71, 5.095, -8.644], [-1.586, 5.107, -8.625], [-4.695, 3.199, -8.648], [-7.859, 5.088, -8.611], [-1.592, 3.212, -8.64], [-7.866, 3.204, -8.557], [-6.279, 0.575, -7.736], [-0.006, 0.579, -7.733], [-3.153, 0.582, -7.726], [-6.266, 2.54, -7.704], [-0.024, 2.544, -7.7], [-3.145, 2.545, -7.702], [-6.287, 0.008, -5.898], [-6.285, 3.212, -5.903], [-3.147, 0.01, -5.896], [-3.146, 3.214, -5.902], [-9.437, 0.009, -5.897], [-9.442, 3.214, -5.9], [-7.864, 2.55, -4.994], [-7.864, 0.584, -4.994], [-4.718, 2.55, -4.994], [-4.718, 0.584, -4.994], [-1.573, 2.55, -4.994], [-1.573, 0.584, -4.994], [-4.718, 0.012, -3.178], [-4.718, 3.217, -3.178], [-1.573, 0.012, -3.178], [-1.573, 3.217, -3.178], [-7.864, 0.012, -3.178], [-7.864, 3.217, -3.178], [-6.291, 2.55, -2.27], [-6.291, 0.584, -2.27], [-3.145, 2.55, -2.27], [-3.145, 0.584, -2.27], [-9.436, 2.55, -2.27], [-9.436, 0.584, -2.27], [-3.145, 0.012, -0.454], [-3.145, 3.217, -0.454], [-9.436, 0.012, -0.454], [-9.436, 3.217, -0.454], [-6.291, 0.012, -0.454], [-6.291, 3.217, -0.454], [-4.718, 2.55, 0.454], [-4.718, 0.584, 0.454], [-1.573, 2.55, 0.454], [-1.573, 0.584, 0.454], [-7.864, 2.55, 0.454], [-7.864, 0.584, 0.454], [-1.573, 0.012, 2.27], [-1.573, 3.217, 2.27], [-7.864, 0.012, 2.27], [-7.864, 3.217, 2.27], [-4.718, 0.012, 2.27], [-4.718, 3.217, 2.27], [-3.145, 2.55, 3.178], [-3.145, 0.584, 3.178], [-9.436, 2.55, 3.178], [-9.436, 0.584, 3.178], [-6.291, 2.55, 3.178], [-6.291, 0.584, 3.178], [-9.436, 0.012, 4.994], [-9.436, 3.217, 4.994], [-6.291, 0.012, 4.994], [-6.291, 3.217, 4.994], [-3.145, 0.012, 4.994], [-3.145, 3.217, 4.994], [-1.567, 2.552, 5.892], [-1.572, 0.589, 5.905], [-7.867, 2.551, 5.898], [-7.861, 0.586, 5.908], [-4.72, 2.552, 5.892], [-4.723, 0.589, 5.902], [-4.726, 5.114, 7.711], [-7.855, 5.107, 7.718], [-1.569, 5.117, 7.716], [-1.554, 3.222, 7.712], [-4.729, 3.218, 7.716], [-7.876, 3.212, 7.724], [-3.161, 0.603, 8.602], [-3.131, 2.557, 8.582], [-9.417, 0.585, 8.629], [-6.305, 2.547, 8.608], [-6.29, 0.585, 8.66], [-0.006, 2.549, 8.647], [-3.083, 3.269, 10.364], [-3.148, 5.143, 10.418], [-6.361, 3.221, 10.419], [-9.434, 5.116, 10.429], [-6.275, 5.106, 10.487], [-0.01, 3.224, 10.516], [-1.565, 0.656, 11.204], [-7.868, 0.57, 11.399], [-7.877, 2.56, 11.393], [-4.673, 2.64, 11.435], [-4.707, 0.503, 11.465], [-1.625, 2.648, 11.468], [-1.527, 0.433, 13.205], [-7.861, 0.554, 13.448], [-6.494, 3.039, 13.6], [-4.855, 0.392, 13.716], [-3.118, 3.003, 13.897], [-9.37, 3.017, 14.222], [-7.121, 4.308, 15.765], [-0.021, 0.477, 15.802], [-7.11, 1.764, 15.788], [-2.312, 1.687, 15.799], [-2.321, 4.349, 15.801], [-4.853, 3.019, 15.788], [-4.772, 0.476, 17.324], [-0.026, 3.026, 17.439], [-3.223, 3.027, 17.856], [-7.922, 0.482, 17.998], [-1.63, 0.479, 18.474], [-6.346, 3.032, 18.415], [-4.0, 1.717, 20.036], [-8.757, 4.252, 20.1], [-6.249, 0.489, 20.052], [-1.58, 3.035, 20.112], [-3.993, 4.35, 20.04], [-8.743, 1.804, 20.109], [-1.633, 0.477, 21.768], [-6.333, 3.032, 21.65], [-3.168, 3.03, 22.218], [-7.935, 0.472, 22.17], [-4.705, 0.492, 22.704], [-0.051, 3.016, 22.846]]}, "structure_relaxed_in_r2scan": {"lattice_angstrom": [[0.0, 5.098, 0.0], [-9.436, 0.0, 0.0], [1.689, 2.107, 41.158]], "species": ["Re", "Re", "Re", "Re", "Re", "Re", "Sc", "Ga", "Sc", "Re", "Sc", "Sc", "N", "N", "N", "Ga", "Ga", "N", "Al", "Al", "Al", "N", "N", "N", "N", "N", "Ga", "Ga", "Ga", "Al", "Al", "N", "Al", "N", "N", "N", "N", "N", "Ga", "Ga", "Ga", "Al", "N", "Al", "N", "Al", "N", "Ga", "N", "Ga", "N", "Ga", "N", "Al", "N", "Al", "N", "Al", "N", "Ga", "N", "Ga", "N", "Ga", "N", "Al", "N", "Al", "N", "Al", "N", "Ga", "N", "Ga", "N", "Ga", "N", "Al", "N", "Al", "N", "Al", "N", "Ga", "N", "Ga", "N", "Ga", "N", "Al", "N", "Al", "N", "Al", "N", "Ga", "N", "Ga", "N", "Ga", "N", "Al", "Al", "Al", "N", "N", "N", "N", "Ga", "N", "Ga", "N", "Ga", "N", "Al", "N", "Al", "Al", "N", "N", "N", "Ga", "Sc", "N", "Ga", "Sc", "Re", "Ga", "Sc", "Re", "Sc", "Re", "Re", "Re", "Re", "Re", "Re", "Sc", "Sc", "Re", "Re", "Sc", "Sc", "Re", "Re", "Re", "Re", "Re", "Re", "Sc", "Sc", "Re", "Re", "Sc", "Sc"], "cartesian_positions_angstrom": [[-8.702, 2.124, -16.887], [-6.434, 0.907, -16.833], [-8.698, 4.753, -16.851], [-1.788, 3.461, -16.822], [-3.99, 2.2, -16.705], [-3.98, 4.74, -16.7], [-6.293, 3.472, -15.401], [-0.237, 3.448, -14.897], [-1.566, 0.813, -14.774], [-4.771, 0.809, -14.52], [-7.812, 0.687, -14.255], [-3.33, 3.291, -13.714], [-6.16, 4.817, -13.331], [-3.218, 0.439, -13.346], [-0.102, 0.63, -13.088], [-6.383, 2.74, -12.965], [-9.224, 2.516, -12.876], [-3.156, 3.248, -11.518], [-3.14, 5.15, -11.438], [-6.266, 5.019, -11.349], [-0.032, 5.117, -11.331], [-9.423, 3.245, -11.177], [-6.294, 3.162, -11.136], [-4.703, 0.581, -10.492], [-7.848, 0.56, -10.452], [-1.613, 0.611, -10.451], [-4.635, 2.536, -10.458], [-1.648, 2.57, -10.477], [-7.866, 2.501, -10.3], [-4.706, 5.102, -8.649], [-1.592, 5.113, -8.636], [-4.692, 3.207, -8.635], [-7.86, 5.091, -8.613], [-1.595, 3.217, -8.641], [-7.864, 3.207, -8.539], [-6.278, 0.579, -7.73], [-0.009, 0.584, -7.73], [-3.152, 0.589, -7.719], [-6.262, 2.542, -7.705], [-0.03, 2.547, -7.706], [-3.142, 2.55, -7.704], [-6.287, 0.008, -5.903], [-6.284, 3.212, -5.898], [-3.147, 0.01, -5.901], [-3.145, 3.214, -5.898], [-9.439, 0.01, -5.903], [-9.443, 3.214, -5.898], [-7.864, 2.55, -4.994], [-7.864, 0.584, -4.994], [-4.718, 2.55, -4.994], [-4.718, 0.584, -4.994], [-1.573, 2.55, -4.994], [-1.573, 0.584, -4.994], [-4.718, 0.012, -3.178], [-4.718, 3.217, -3.178], [-1.573, 0.012, -3.178], [-1.573, 3.217, -3.178], [-7.864, 0.012, -3.178], [-7.864, 3.217, -3.178], [-6.291, 2.55, -2.27], [-6.291, 0.584, -2.27], [-3.145, 2.55, -2.27], [-3.145, 0.584, -2.27], [-9.436, 2.55, -2.27], [-9.436, 0.584, -2.27], [-3.145, 0.012, -0.454], [-3.145, 3.217, -0.454], [-9.436, 0.012, -0.454], [-9.436, 3.217, -0.454], [-6.291, 0.012, -0.454], [-6.291, 3.217, -0.454], [-4.718, 2.55, 0.454], [-4.718, 0.584, 0.454], [-1.573, 2.55, 0.454], [-1.573, 0.584, 0.454], [-7.864, 2.55, 0.454], [-7.864, 0.584, 0.454], [-1.573, 0.012, 2.27], [-1.573, 3.217, 2.27], [-7.864, 0.012, 2.27], [-7.864, 3.217, 2.27], [-4.718, 0.012, 2.27], [-4.718, 3.217, 2.27], [-3.145, 2.55, 3.178], [-3.145, 0.584, 3.178], [-9.436, 2.55, 3.178], [-9.436, 0.584, 3.178], [-6.291, 2.55, 3.178], [-6.291, 0.584, 3.178], [-9.436, 0.012, 4.994], [-9.436, 3.217, 4.994], [-6.291, 0.012, 4.994], [-6.291, 3.217, 4.994], [-3.145, 0.012, 4.994], [-3.145, 3.217, 4.994], [-1.566, 2.551, 5.898], [-1.572, 0.59, 5.898], [-7.868, 2.55, 5.905], [-7.86, 0.587, 5.903], [-4.721, 2.551, 5.897], [-4.723, 0.59, 5.896], [-4.731, 5.114, 7.714], [-7.859, 5.106, 7.723], [-1.57, 5.115, 7.719], [-1.549, 3.22, 7.708], [-4.733, 3.22, 7.708], [-7.881, 3.213, 7.719], [-3.162, 0.605, 8.589], [-3.133, 2.555, 8.576], [-9.421, 0.588, 8.624], [-6.308, 2.55, 8.615], [-6.294, 0.589, 8.654], [-0.005, 2.55, 8.666], [-3.084, 3.275, 10.336], [-3.148, 5.147, 10.414], [-6.368, 3.228, 10.41], [-9.44, 5.117, 10.438], [-6.288, 5.11, 10.489], [-0.001, 3.228, 10.514], [-1.571, 0.665, 11.196], [-7.88, 0.578, 11.404], [-7.874, 2.567, 11.43], [-4.663, 2.668, 11.43], [-4.714, 0.512, 11.448], [-1.629, 2.663, 11.478], [-1.502, 0.438, 13.202], [-7.914, 0.543, 13.459], [-6.464, 3.049, 13.612], [-4.809, 0.409, 13.67], [-3.052, 3.006, 13.912], [-9.338, 3.029, 14.238], [-7.058, 4.311, 15.782], [0.032, 0.477, 15.782], [-7.054, 1.767, 15.796], [-2.258, 1.689, 15.825], [-2.264, 4.357, 15.826], [-4.761, 3.029, 15.806], [-4.712, 0.479, 17.347], [0.031, 3.023, 17.404], [-3.189, 3.027, 17.903], [-7.881, 0.475, 17.957], [-1.607, 0.477, 18.486], [-6.329, 3.026, 18.448], [-3.988, 1.726, 20.075], [-8.745, 4.254, 20.082], [-6.269, 0.476, 20.068], [-1.577, 3.033, 20.107], [-3.997, 4.332, 20.07], [-8.723, 1.784, 20.088], [-1.603, 0.48, 21.719], [-6.333, 3.031, 21.634], [-3.132, 3.037, 22.245], [-7.91, 0.474, 22.19], [-4.681, 0.486, 22.706], [0.002, 3.022, 22.842]]}}], "notes_on_the_results": {"notes": ["in its cell the two crystals have mixed, so the interface isn't abrupt: the barrier there is that of the mixed layer found, and not of the contact's own crystal and face, and the interface energy includes the heat of that reaction, as far as this thin cell and short search let it go", "the search could add or remove atoms at the chemical potentials given, as if from a reservoir, and the interface energy includes what that gained; had the two crystals been their only source, with pure elements left over or the alloy's proportions shifted, the same cells would give 1.30 J/m², or less if those elements reacted in turn"]}, "run_times": ["structure search with the learned potential PET-MAD (155 atoms): 538 s on 16 vCPUs (Intel Xeon).", "r²SCAN relaxation in our DFT code (155 atoms): 1,323 s on 16 vCPUs (Intel Xeon).", "r²SCAN single point in our DFT code (155 atoms): 1,995 s on 16 vCPUs (Intel Xeon)."]}